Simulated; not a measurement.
{"subject": "A step of wet etching: the B–O bond of [B(OH)₂F–OSiH₃]⁻, attacked in water by H₃O⁺ (hydrolysis), with 3 further water molecules", "context": "The cluster is a free molecule that stands for one site of borosilicate glass, with no lattice to hold it. The etchant is met in acid baths. Clusters and etchants are crossed systematically, so this needn't be a workable etch, and one step's rate isn't a film's etch rate.", "cluster_smiles": "O[B-:1](O)(F)[O:2][SiH3]", "etchant_smiles": "[OH3+:3]", "numbered_atoms": "1 is the centre, 2 leaves it, and 3 or an atom like it attacks. Protons on N, O, S and halogens are free to move, so the names are of the starting forms.", "total_charge": 0, "method": {"search": "A learned potential (OrbMol-v2), with a correction for the solvent that we fitted to DFT, searched at random for the complexes, intermediates and saddles, with protons passing directly or by way of the other molecules. It kept only paths on which the named etchant breaks the named bond, though a water may bind the centre too, and which leave the cluster's other bonds whole. So an attack by another of the molecules, on another bond or on a capping group may be faster. Most of that search ran on a quicker network that we taught to copy the potential, which then refined the lowest. All structures are closed shells, so no path by way of radicals, or of the solid's own electrons and holes, was searched.", "structures_and_vibrations": "B3LYP-D4 in PySCF, in a C-PCM continuum of water with SMD's radii (but at least 2 Å for metals), then converged the lowest candidates, followed each saddle downhill to both its ends by relaxations in short steps, and gave the vibrations, by differences of its forces. Its basis is def2-SVP on H to F, and def2-TZVP on heavier atoms without the main groups' f functions, with diffuse functions on N, chalcogens and halogens. Every structure, vibration and energy here is from DFT or beyond. ", "energies": "Final energies are single points by PySCF, in the def2-TZVPD basis with density fitting, in SMD's continuum of water at 25 °C, with SMD18's radii for Br and I and at least 2 Å for each metal. Elements past Kr have def2's scalar-relativistic core potentials, and there is no other relativity, no spin–orbit coupling and no counterpoise correction. The second continuum is C-PCM, with 1.2 times the van der Waals radii (1.32 Å for H, and at least 2.4 Å for metals) and no surface tensions. The values in a vacuum are on the same structures. There most ions with two or more negative charges don't bind their last electrons, which only the basis holds in. CCSD(T) is a composite estimate of its basis limit in a vacuum, with ωB97M-V's solvation energy added: Hartree–Fock in quadruple zeta, MP2's correlation extrapolated from triple and quadruple zeta (both by PySCF), and Psi4's DLPNO-CCSD(T) less its local MP2 in triple zeta, with its normal cut-offs, but for a tight one on pairs and looser ones on triples. The bases are jun-cc-pV(n+d)Z for H, B to F and Al to Cl, cc-pwCVnZ for the d block, and aug-cc-pwCVnZ less its highest diffuse shell for the heavier p block, with core potentials from Cu on. The d block's outer cores and the heavier p block's d shells are correlated, and other cores are frozen. On 14 small reactions of ours, the local approximation was 0.014 eV (0.6% of their mean size) from canonical CCSD(T) on average, and at most 0.04 eV (3%), and bound every complex a little too weakly.", "charges_and_bond_orders": "Charges, Wiberg's bond orders (both in intrinsic atomic orbitals) and frontier levels are ωB97M-V's in SMD. Atoms are numbered by their lines in that point's own structure, and angles are in degrees.", "free_energies": "A free energy adds to each method's energy the zero-point and thermal terms of a rigid rotor and harmonic oscillator, with Grimme's free-rotor entropy for soft modes, at 1 mol/L. Each state is the lowest arrangement that was found for it, with no symmetry number or entropy of conformers, so values are for one bond. Changes of conformer and of hydrogen bonds, the moves of protons away from an intermediate's centre or within the reactants' and products' complexes, and a metal's uptake of water are all taken to be fast.", "barriers_and_rates": "The barrier is the largest rise in free energy along the path, from the separate reactants, their complex, or any intermediate that is reached before that rise's top. B3LYP-D4, with estimated thermal terms, judges which minima off the path are so reached. But where such a minimum seemed deep enough to raise the barrier, and its way in lay within about 30 kJ/mol of that top, ωB97M-V at 25 °C settles it for all methods. Every method's barrier is along the path that is lowest by ωB97M-V, which needn't be its own lowest. Rates are Eyring's, with no tunnelling or recrossing. The continuum is that of pure water at 25 °C at every temperature, which is a rough stand-in for a hot or concentrated bath, and its own entropy is counted in the energy. Bringing molecules together costs a gas's entropy here, so a barrier from the separate reactants probably grows too fast with temperature, by roughly 15 kJ/mol in 100 K, and these rates give no reliable activation energy."}, "known_errors": "These calculations missed their check against measurements, in every method. On 31 measured rates of molecules in water, ωB97M-V's barriers are 13 kJ/mol (17%) off on average, which is over a hundredfold in rate. It orders 49 of 53 clearly different pairs of molecules' rates rightly, but its differences are about as far off as the measured ones are large. Against 19 etch rates of Si, Ge and their compounds, each taken as one site's barrier, it's 27 kJ/mol (30%) off, and orders only 16 of 21 clear pairs rightly, so it doesn't predict selectivities. Its 22 activation energies are 30 kJ/mol (51%) too low on average. No molecule tested an oxidation, fluoride's attack on Si, or any bond of Si or Ge but Si–O, and nothing tested HfO₂, ZrO₂, a low-k film or any III–V compound but AlN. For four reactions of fluoroborates, ωB97M-V's barriers are 16 kJ/mol (17%) off on average. Water's own path also runs in such a bath, so a barrier above water's doesn't mean that this etchant slows the step. In our own tests, three new searches in place of the one, with an earlier and less thorough way of following them up, moved 102 barriers by 4 kJ/mol (6%) on average, 13 of them by over 10, and by at most 26. Converging and vibrating the structures again in a triple-zeta basis on every atom moved 21 smaller cases' barriers by 1.2 kJ/mol (1.4%) on average, and by at most 4. The forces leave out the grid's response. Adding it, on a finer grid, moved 34 structures' free energies by 0.3 kJ/mol on average (0.4% of a typical barrier), and by at most 3.", "separate_reactants": {"about": "The zero of every level is the cluster alone at 1 mol/L, and the etchant together with its waters at 1 mol/L, each in the continuum.", "cluster": {"centre": "B2", "centre's_charge": 0.94, "centre's_neighbours": [{"atoms": "B2–O5", "group": "O(Si), which leaves", "length_ang": 1.477, "bond_order": 0.75, "charge": -0.94, "hydrogen_bonds_accepted": 0}, {"atoms": "B2–O1", "group": "OH", "length_ang": 1.452, "bond_order": 0.81, "charge": -0.83, "hydrogen_bonds_accepted": 0, "angle_from_the_leaving_atom": 112}, {"atoms": "B2–O3", "group": "OH", "length_ang": 1.452, "bond_order": 0.81, "charge": -0.83, "hydrogen_bonds_accepted": 0, "angle_from_the_leaving_atom": 112}, {"atoms": "B2–F4", "group": "F", "length_ang": 1.477, "bond_order": 0.63, "charge": -0.56, "hydrogen_bonds_accepted": 0, "angle_from_the_leaving_atom": 106}], "highest_filled_eV": -10.067, "lowest_empty_eV": 0.826}, "etchant_with_its_waters": {"molecules": "H₃O⁺ + 3 H₂O", "highest_filled_eV": -12.24, "imaginary_modes_counted_as_real_per_cm": ["30i"]}}, "mechanism": "dissociative: the bond breaks before the new group binds", "lowest_path_found": [{"point": "the reactants' complex", "molecules": "BSiH₆O₃F + 4 H₂O", "free_energy_at_25_C_kJ_per_mol": {"ωB97M-V": -9.4, "PBE0-D3(BJ)": -14.2, "r²SCAN-D4": -15.1, "LC-ωPBE-D3(BJ)": -5.8, "CCSD(T)": -11.4, "ωB97M-V in C-PCM": -30.4}, "energy_without_thermal_terms_by_ωB97M-V_kJ_per_mol": -76.8, "centre": "B2", "centre's_charge": 0.95, "centre's_neighbours": [{"atoms": "B2–O5", "group": "O(Si), which leaves", "length_ang": 1.448, "bond_order": 0.79, "charge": -0.89, "hydrogen_bonds_accepted": 1}, {"atoms": "B2–O1", "group": "OH₂", "length_ang": 1.538, "bond_order": 0.62, "charge": -0.63, "hydrogen_bonds_accepted": 0, "angle_from_the_leaving_atom": 109}, {"atoms": "B2–O3", "group": "OH", "length_ang": 1.439, "bond_order": 0.83, "charge": -0.76, "hydrogen_bonds_accepted": 1, "angle_from_the_leaving_atom": 111}, {"atoms": "B2–F4", "group": "F", "length_ang": 1.42, "bond_order": 0.73, "charge": -0.51, "hydrogen_bonds_accepted": 0, "angle_from_the_leaving_atom": 111}]}, {"point": "saddle 1", "what": "Between the two ends of its descents, B2–O5 breaks.", "unstable_mode_per_cm": "226i", "that_mode_mostly_changes": ["B2–O5"], "free_energy_at_25_C_kJ_per_mol": {"ωB97M-V": 23.1, "PBE0-D3(BJ)": 21.4, "r²SCAN-D4": 20.1, "LC-ωPBE-D3(BJ)": 32.4, "CCSD(T)": 22.7, "ωB97M-V in C-PCM": -0.4}, "energy_without_thermal_terms_by_ωB97M-V_kJ_per_mol": -41.7, "centre": "B2", "centre's_charge": 0.99, "centre's_neighbours": [{"atoms": "B2–O5", "group": "OH(Si), which leaves", "length_ang": 1.963, "bond_order": 0.28, "charge": -0.83, "hydrogen_bonds_accepted": 0}, {"atoms": "B2–O1", "group": "OH", "length_ang": 1.382, "bond_order": 0.94, "charge": -0.76, "hydrogen_bonds_accepted": 1, "angle_from_the_leaving_atom": 103}, {"atoms": "B2–O3", "group": "OH", "length_ang": 1.386, "bond_order": 0.95, "charge": -0.77, "hydrogen_bonds_accepted": 0, "angle_from_the_leaving_atom": 101}, {"atoms": "B2–F4", "group": "F", "length_ang": 1.383, "bond_order": 0.77, "charge": -0.47, "hydrogen_bonds_accepted": 0, "angle_from_the_leaving_atom": 95}]}, {"point": "intermediate 1", "what": "an intermediate with the bond broken and nothing in its place", "molecules": "BH₂O₂F + SiH₄O + 4 H₂O", "free_energy_at_25_C_kJ_per_mol": {"ωB97M-V": 2.2, "PBE0-D3(BJ)": -5.4, "r²SCAN-D4": -2.8, "LC-ωPBE-D3(BJ)": 9.6, "CCSD(T)": -2.4, "ωB97M-V in C-PCM": -21.8}, "energy_without_thermal_terms_by_ωB97M-V_kJ_per_mol": -60.3, "centre": "B2", "centre's_charge": 1.04, "centre's_neighbours": [{"atoms": "B2–O5", "group": "OH(Si), which leaves", "length_ang": 4.072, "bond_order": 0, "charge": -0.91, "hydrogen_bonds_accepted": 1}, {"atoms": "B2–O1", "group": "OH", "length_ang": 1.352, "bond_order": 1.05, "charge": -0.77, "hydrogen_bonds_accepted": 0, "angle_from_the_leaving_atom": 87}, {"atoms": "B2–O3", "group": "OH", "length_ang": 1.352, "bond_order": 1.05, "charge": -0.77, "hydrogen_bonds_accepted": 0, "angle_from_the_leaving_atom": 69}, {"atoms": "B2–F4", "group": "F", "length_ang": 1.363, "bond_order": 0.81, "charge": -0.47, "hydrogen_bonds_accepted": 0, "angle_from_the_leaving_atom": 119}]}, {"point": "saddle 2", "what": "Between the two ends of its descents, B2–O8 forms.", "unstable_mode_per_cm": "164i", "that_mode_mostly_changes": ["B2–O8"], "free_energy_at_25_C_kJ_per_mol": {"ωB97M-V": 21.7, "PBE0-D3(BJ)": 20.0, "r²SCAN-D4": 18.8, "LC-ωPBE-D3(BJ)": 32.1, "CCSD(T)": 20.2, "ωB97M-V in C-PCM": -3.4}, "energy_without_thermal_terms_by_ωB97M-V_kJ_per_mol": -43.4, "centre": "B2", "centre's_charge": 1.0, "centre's_neighbours": [{"atoms": "B2–O5", "group": "OH(Si), which leaves", "length_ang": 3.509, "bond_order": 0, "charge": -0.9, "hydrogen_bonds_accepted": 1}, {"atoms": "B2–O1", "group": "OH", "length_ang": 1.378, "bond_order": 0.97, "charge": -0.76, "hydrogen_bonds_accepted": 0, "angle_from_the_leaving_atom": 86}, {"atoms": "B2–O3", "group": "OH", "length_ang": 1.379, "bond_order": 0.94, "charge": -0.74, "hydrogen_bonds_accepted": 1, "angle_from_the_leaving_atom": 43}, {"atoms": "B2–F4", "group": "F", "length_ang": 1.374, "bond_order": 0.8, "charge": -0.47, "hydrogen_bonds_accepted": 0, "angle_from_the_leaving_atom": 155}, {"atoms": "B2–O8", "group": "OH₂", "length_ang": 2.087, "bond_order": 0.24, "charge": -0.72, "hydrogen_bonds_accepted": 0, "angle_from_the_leaving_atom": 78}]}, {"point": "the products' complex", "molecules": "BH₄O₃F + SiH₄O + 3 H₂O", "free_energy_at_25_C_kJ_per_mol": {"ωB97M-V": 5.1, "PBE0-D3(BJ)": -1.8, "r²SCAN-D4": -1.7, "LC-ωPBE-D3(BJ)": 7.8, "CCSD(T)": 2.4, "ωB97M-V in C-PCM": -14.3}, "energy_without_thermal_terms_by_ωB97M-V_kJ_per_mol": -62.2, "centre": "B2", "centre's_charge": 0.98, "centre's_neighbours": [{"atoms": "B2–O5", "group": "OH(Si), which leaves", "length_ang": 3.547, "bond_order": 0, "charge": -0.88, "hydrogen_bonds_accepted": 2}, {"atoms": "B2–O1", "group": "OH", "length_ang": 1.45, "bond_order": 0.79, "charge": -0.76, "hydrogen_bonds_accepted": 1}, {"atoms": "B2–O3", "group": "OH", "length_ang": 1.426, "bond_order": 0.88, "charge": -0.81, "hydrogen_bonds_accepted": 0}, {"atoms": "B2–F4", "group": "F", "length_ang": 1.42, "bond_order": 0.71, "charge": -0.52, "hydrogen_bonds_accepted": 0}, {"atoms": "B2–O8", "group": "OH₂", "length_ang": 1.559, "bond_order": 0.58, "charge": -0.64, "hydrogen_bonds_accepted": 0}]}], "barrier": {"at_25_C_kJ_per_mol": {"ωB97M-V": 32.5, "PBE0-D3(BJ)": 35.6, "r²SCAN-D4": 35.2, "LC-ωPBE-D3(BJ)": 38.2, "CCSD(T)": 34.1, "ωB97M-V in C-PCM": 30.0}, "range_over_the_methods_kJ_per_mol": 8.2, "that_range_as_percent_of_ωB97M-V's_barrier": 25, "by_ωB97M-V_it_runs": "from the reactants' complex to saddle 1", "its_parts_by_ωB97M-V_kJ_per_mol": {"energy_in_a_vacuum": 36.0, "the_continuum": -1.0, "zero_point_energy": -3.6, "thermal_enthalpy": 0.0, "minus_T_times_entropy": 1.1}, "the_same_rise_by_the_structures'_B3LYP-D4_kJ_per_mol": 33.1}, "rates": [{"celsius": 25, "barrier_by_ωB97M-V_kJ_per_mol": 32.5, "log10_of_the_rate_per_second_with_1_mol_per_L_of_etchant": {"ωB97M-V": 7.1, "PBE0-D3(BJ)": 6.6, "r²SCAN-D4": 6.6, "LC-ωPBE-D3(BJ)": 6.1, "CCSD(T)": 6.8, "ωB97M-V in C-PCM": 7.5}, "log10_of_the_dilute_rate_constant_from_the_separate_reactants_by_ωB97M-V_L_per_mol_s": 8.8}, {"celsius": 80, "barrier_by_ωB97M-V_kJ_per_mol": 33.5, "log10_of_the_rate_per_second_with_1_mol_per_L_of_etchant": {"ωB97M-V": 7.9, "PBE0-D3(BJ)": 7.6, "r²SCAN-D4": 7.6, "LC-ωPBE-D3(BJ)": 6.5, "CCSD(T)": 7.8, "ωB97M-V in C-PCM": 8.4}}, {"celsius": 160, "barrier_by_ωB97M-V_kJ_per_mol": 48.4, "log10_of_the_rate_per_second_with_1_mol_per_L_of_etchant": {"ωB97M-V": 7.1, "PBE0-D3(BJ)": 7.3, "r²SCAN-D4": 7.5, "LC-ωPBE-D3(BJ)": 6.0, "CCSD(T)": 7.2, "ωB97M-V in C-PCM": 9.3}}], "net_reaction": {"about": "That bond's reaction with the neutral reagent, between separate molecules in the continuum with no explicit water, each at 1 mol/L but for water, which is pure. Against eight measured equilibria, ωB97M-V's net reactions are 28 kJ/mol (109%) too favourable for the four in which HF replaces a borate's OH, and 6 (47%) off on average for the rest.", "smiles": "O + O[B-](O)(F)O[SiH3] >> O[B-](O)(O)F + O[SiH3]", "free_energy_at_25_C_kJ_per_mol": {"ωB97M-V": 6.8, "PBE0-D3(BJ)": 5.8, "r²SCAN-D4": 7.7, "LC-ωPBE-D3(BJ)": 6.5, "CCSD(T)": 7.3, "ωB97M-V in C-PCM": 9.4}, "energy_without_thermal_terms_by_ωB97M-V_kJ_per_mol": 20.6}, "starts_in_the_search": 10599, "series": ["B⁻–OSiH₃, with OH or F on the centre, in which what changes is the number of F groups on the centre", "[B(OH)₂F–OSiH₃]⁻ with each etchant"], "structures_ang": {"the separate cluster": ["O 1.169 1.120 1.586", "B -0.003 0.745 0.815", "O -0.904 1.884 0.831", "F -0.665 -0.413 1.450", "O 0.344 0.319 -0.556", "Si 0.036 -1.110 -1.281", "H 1.854 0.443 1.510", "H -1.678 1.711 0.278", "H 0.567 -1.031 -2.667", "H 0.700 -2.256 -0.601", "H -1.420 -1.412 -1.364"], "the reactants' complex": ["O -1.162 0.052 -0.980", "B 0.045 -0.871 -0.743", "O -0.390 -2.054 -0.049", "F 0.521 -1.151 -2.051", "O 1.043 -0.161 0.030", "Si 1.965 -0.720 1.279", "O -1.792 -1.660 2.281", "O -2.302 0.782 1.225", "O -0.614 2.144 -2.401", "O 1.814 2.187 -1.215", "H -0.969 0.865 -1.566", "H -0.933 -2.629 -0.607", "H 1.147 -0.982 2.488", "H 2.950 0.346 1.579", "H 2.685 -1.964 0.908", "H -1.802 1.478 1.679", "H 1.612 1.335 -0.760", "H -1.158 -1.664 3.014", "H -1.601 0.380 -0.118", "H -2.149 -0.044 1.756", "H 0.324 2.267 -2.100", "H -1.253 -1.874 1.479", "H 2.579 1.996 -1.779", "H -0.561 1.944 -3.349"], "saddle 1": ["O 1.639 0.888 0.328", "B 0.683 1.792 0.750", "O 0.531 2.023 2.108", "F 0.469 2.848 -0.118", "O -0.995 0.869 0.322", "Si -2.033 1.329 -0.902", "O 1.780 -1.284 1.948", "O 1.351 -0.246 -2.167", "O -0.123 -2.467 -1.598", "O -0.734 -1.682 0.883", "H 1.782 0.145 0.969", "H -0.130 2.702 2.305", "H -3.126 0.332 -0.977", "H -2.571 2.664 -0.563", "H -1.323 1.389 -2.202", "H 0.856 -1.538 1.718", "H -0.942 -0.106 0.569", "H 1.757 -1.072 2.893", "H 1.453 0.201 -1.291", "H 0.820 0.368 -2.698", "H 0.432 -1.685 -1.857", "H 0.471 -3.231 -1.654", "H -0.549 -2.081 -0.014", "H -1.495 -2.160 1.247"], "intermediate 1": ["O -0.823 0.750 2.425", "B -0.796 -0.601 2.397", "O 0.102 -1.421 1.806", "F -1.810 -1.225 3.060", "O -0.957 -0.289 -1.660", "Si -2.247 -1.162 -1.107", "O 1.610 -1.094 -2.071", "O -0.721 2.282 -1.094", "O 1.066 1.973 0.948", "O 2.212 -0.406 0.455", "H -0.102 1.212 1.923", "H 0.870 -1.000 1.341", "H -3.406 -1.047 -2.030", "H -2.669 -0.693 0.235", "H -1.816 -2.577 -1.042", "H 1.631 -2.050 -2.231", "H 0.650 -0.867 -1.985", "H -0.899 0.696 -1.475", "H -0.342 2.785 -1.830", "H -0.026 2.280 -0.390", "H 1.647 1.195 0.749", "H 1.635 2.657 1.332", "H 3.094 -0.694 0.734", "H 2.097 -0.703 -0.489"], "saddle 2": ["O -1.156 1.134 2.462", "B -0.521 1.674 1.366", "O -1.017 1.325 0.128", "F 0.117 2.883 1.493", "O -1.417 -1.285 -0.296", "Si -1.706 -2.239 1.029", "O 0.696 -1.871 -1.961", "O 1.259 0.586 1.423", "O 0.488 2.292 -1.877", "O 2.153 0.253 -1.145", "H -0.832 1.485 3.304", "H -0.526 1.735 -0.635", "H -2.932 -1.806 1.744", "H -0.560 -2.199 1.974", "H -1.879 -3.616 0.514", "H -0.114 -1.700 -1.423", "H 0.406 -1.813 -2.884", "H -1.290 -0.306 -0.149", "H 1.083 -0.303 1.767", "H 1.631 0.443 0.516", "H 1.188 1.608 -1.748", "H 0.136 2.134 -2.766", "H 3.096 0.144 -1.338", "H 1.698 -0.557 -1.500"], "the products' complex": ["O 0.244 0.709 -1.503", "B -0.985 1.460 -1.334", "O -0.810 2.825 -1.708", "F -2.025 0.784 -2.026", "O 0.559 -1.514 -0.171", "Si 1.203 -2.873 -0.875", "O 1.453 -0.299 2.169", "O -1.465 1.413 0.148", "O 0.355 2.155 1.827", "O -1.898 -1.031 0.968", "H 1.024 1.258 -1.342", "H -1.597 3.357 -1.524", "H 2.570 -2.602 -1.385", "H 1.254 -3.906 0.184", "H 0.352 -3.338 -1.998", "H 0.450 -0.673 -0.722", "H -1.065 -1.407 0.599", "H 2.422 -0.333 2.186", "H -1.704 0.477 0.459", "H -0.757 1.758 0.798", "H 0.839 1.299 1.973", "H 1.194 -0.785 1.352", "H -2.616 -1.488 0.504", "H 1.003 2.753 1.422"]}, "run_times": ["search by a learned potential (OrbMol-v2) plus a model of solvation (24 atoms): 565 s on 32 vCPUs (Intel Xeon).", "convergence of saddles, with the descents to their ends, by B3LYP-D4 in C-PCM water, in PySCF, 2 runs (24 atoms): 424 to 512 s each on 8 vCPUs (AMD EPYC, Intel Xeon).", "relaxation of the lowest candidates by B3LYP-D4 in C-PCM water, in PySCF, 3 runs (24 atoms): 309 to 436 s each on 8 vCPUs (AMD EPYC, Intel Xeon).", "vibrations by B3LYP-D4 in C-PCM water, in PySCF, 5 runs (24 atoms): 460 to 631 s each on 16 vCPUs (AMD EPYC).", "search by a learned potential (OrbMol-v2) plus a model of solvation, 2 runs (11 to 13 atoms): 103 to 310 s each on 16 vCPUs (AMD EPYC).", "relaxation of the lowest candidates by B3LYP-D4 in C-PCM water, in PySCF, 5 runs (3 to 13 atoms): 17 to 311 s each on 4 vCPUs (AMD EPYC).", "vibrations by B3LYP-D4 in C-PCM water, in PySCF, 5 runs (3 to 13 atoms): 7 to 149 s each on 4 vCPUs (AMD EPYC, Intel Xeon).", "search by a learned potential (OrbMol-v2) plus a model of solvation, 3 runs (3 to 8 atoms): 10 to 34 s each on 4 vCPUs (AMD EPYC).", "def2-TZVPD single points in PySCF, in four functionals in SMD water, and in ωB97M-V also in C-PCM and a vacuum, 10 runs (3 to 24 atoms): 18 to 646 s each on 4 vCPUs (AMD EPYC, Intel Xeon)."]}